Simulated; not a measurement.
{"formula": "K2NaNpSe4", "space_group": "P2/m", "property": "effective masses", "method": {"name": "r²SCAN+rVV10 without spin–orbit coupling or phonons, as the bare bands' conductivity masses, averaged over each edge's carriers at 300 K", "program": "The DFT code and BoltzTraP2 26.3.1"}, "notes": ["A carrier's mass is the harmonic mean over directions.", "The distance to the next band is the least at one k-point, among the states within 0.1 eV of the edge.", "The moments are held in their order, which a real crystal may have lost at 300 K. Another order, even of nearly the same energy, can halve or double a heavy mass.", "Values are capped at 50 mₑ. A heavier mass is only rough, and the interpolation's noise can make it far too light.", "In reality an actinide's 5f bands are much changed by spin–orbit coupling and by correlation, which are left out, so the figures for any edge that is made of them are only a rough guide.", "The remaining notes are on the crystal's structure and ground state.", "A partly filled 5f shell has several states in r²SCAN, and a calculation can end in one that is up to 0.1 eV per atom above the lowest, with another gap and another ranking of the magnetic orders.", "The ground state's moments on neptunium are the spins alone, without the orbital moments that spin–orbit coupling brings. The real moments on neptunium, and their order, may be quite different, or they may vanish.", "r²SCAN puts the filled 5f levels of neptunium too high and the empty ones too low, so the real gap may be much wider than r²SCAN's.", "r²SCAN+rVV10 can choose the wrong magnetic order, or give one to a crystal that really has none."], "caution": "Some of these results are doubtful; see the notes after them.", "structure": {"cell": {"a": 7.261, "b": 4.26, "c": 7.841, "beta": 107.74}, "sites": [["K", "1a", 0, 0, 0], ["K", "1e", 0.5, 0.5, 0], ["Na", "1f", 0, 0.5, 0.5], ["Np", "1g", 0.5, 0, 0.5], ["Se", "2m", 0.2669, 0, 0.7042], ["Se", "2n", 0.2805, 0.5, 0.2942]], "relaxed_in": "r²SCAN+rVV10", "starting_structure": "a calculated one from the Alexandria database"}, "values": {"electron_mass_mₑ": 3.8, "electron_masses_by_direction_mₑ": {"along b": 1.9, "along [10−1]": 4.1, "at 4° from [101]": "over 50"}, "electron_density_of_states_mass_mₑ": 4.6, "effective_density_of_conduction_states_at_300_K_per_cm3": 2.5e+20, "distance_to_the_next_conduction_band_of_its_spin_eV": 0.06, "hole_mass_mₑ": 5.3, "hole_masses_by_direction_mₑ": {"along b": 1.9, "at 6° from [101]": 26, "along [10−1]": "over 50"}, "hole_density_of_states_mass_mₑ": 6.2, "effective_density_of_valence_states_at_300_K_per_cm3": 3.9e+20, "distance_to_the_next_valence_band_of_its_spin_eV": 0.11}, "ground_state": {"method": "r²SCAN+rVV10", "program": "dft", "energy_above_hull_meV_per_atom": 72, "magnetic_order": "antiferromagnetic"}, "notes_on_the_results": {"notes": ["Electrons: 1.89 mₑ along b, 4.09 along [10−1] and 110 at 4° from [101], with a harmonic mean of 3.83. Their density-of-states mass, with all bands and valleys, is 4.61 mₑ. At the edge's own wavevector, the next band of its spin lies 0.21 eV higher. Among the states within 0.1 eV of the edge, that vertical distance falls to about 0.06 eV.", "Holes: 1.91 mₑ along b, 26.3 at 6° from [101] and 170 along [10−1], with a harmonic mean of 5.29. Their density-of-states mass, with all bands and valleys, is 6.25 mₑ. At the edge's own wavevector, the next band of its spin lies 0.14 eV lower. Among the states within 0.1 eV of the edge, that vertical distance falls to about 0.11 eV.", "The magnetic cell is twice as large as the crystal's primitive cell. That folds the bands, so the next band can be the same one, brought from another wavevector."], "on_the_method": {"known_error": "We have no test on magnets or on bands as narrow as its electrons' and holes', whose masses depend strongly on the functional, and whose real carriers often hop as small polarons."}}, "run_times": {"this_property": ["r²SCAN+rVV10 single point with band energies, 6 runs (16 atoms, 84 k-points, spin-polarised): from 1.8 min (bands at 1 k-point) to 5.5 min (bands at 320 k-points) on 16 vCPUs (Intel Xeon), summing to 21 min.", "BoltzTraP2, band interpolation and Boltzmann transport (16 atoms, 14 bands, 326 irreducible k-points): 6 s on 4 vCPUs (Intel Xeon).", "Together these used 5.7 vCPU-hours."]}}